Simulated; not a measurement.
{"formula": "LiBa2Fe2N3", "space_group": "C2/c", "property": "band gap", "method": {"name": "HSE06, without phonons or spin–orbit coupling", "program": "dft", "known_error": "In our tests on 44 magnetic insulators of 3d metals, HSE06 missed the measured gap, mostly an edge of absorption, by 0.7 eV on average, and was usually too wide."}, "notes": ["HSE06's band edges were sought on its k-mesh, at points where the ground state's bands lie at or near their edges, and where its own levels pointed to a narrower gap. So a place that symmetry doesn't fix is usually taken from those bands, and is only rough.", "HSE06 can open a false gap in a magnetic chalcogenide, pnictide or intermetallic compound of V, Cr, Fe, Co or Ni that is really a metal, or make a real gap far too wide: in one of our tests three times the measured one.", "Coordinates of k are in the reciprocal axes of the conventional cell.", "The remaining notes are on the crystal's structure and ground state.", "r²SCAN can choose the wrong magnetic order, or give one to a crystal that really has none."], "structure": {"cell": {"a": 6.877, "b": 11.785, "c": 6.779, "beta": 92.52}, "sites": [["Li", "4e", 0, 0.187, 0.25], ["Ba", "8f", 0.2461, 0.0689, 0.9018], ["Fe", "8f", 0.1347, 0.294, 0.6069], ["N", "4e", 0, 0.5991, 0.25], ["N", "8f", 0.1368, 0.1449, 0.5017]], "relaxed_in": "r²SCAN", "starting_structure": "a calculated one from the Materials Project"}, "values": {"band_gap_eV": 1.49, "gap_type": "indirect", "valence_top_at": "Γ", "conduction_bottom_at": "near k = (0.25, 1, 0.49)", "least_direct_gap_eV": 1.6, "least_direct_gap_at": "Γ"}, "ground_state": {"method": "r²SCAN", "program": "dft", "energy_above_hull_meV_per_atom": 0, "band_gap_eV": 0.71, "magnetic_order": "antiferromagnetic"}, "run_times": {"this_property": ["HSE06 single point with band energies (16 atoms, 3×3×3 k-mesh, bands at 7 k-points, spin-polarised): 73 s on 16 vCPUs (AMD EPYC)."]}}